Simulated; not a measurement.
{"formula": "BaSrCa2", "space_group": "Cmcm", "property": "Bader charges", "method": {"name": "r²SCAN, with Bader's analysis of the density", "program": "our DFT code", "known_error": "In our tests on over 100 crystals, our DFT code's and VASP's mean charges of an element differed by 0.01 e in the median, and by about 0.3 e at most, in perchlorates, where our DFT code's match a calculation with all the electrons."}, "notes": ["A Bader charge is not an oxidation state: in a salt it's usually smaller, and in an alloy it also counts how the atoms share the space.", "Our own script averages the atoms' charges, and gives any maximum of the density on a bond between two like atoms of a non-metal or metalloid to those atoms."], "caution": "Some of these results are doubtful; see the notes after them.", "structure": {"cell": {"a": 8.446, "b": 14.501, "c": 6.794}, "sites": [["Ba", "4c", 0, 0.1622, 0.25], ["Sr", "4c", 0, 0.6624, 0.25], ["Ca", "8g", 0.2454, 0.4184, 0.25]], "relaxed_in": "r²SCAN", "starting_structure": "a calculated one from the Alexandria database"}, "values": {"mean_charges_e": null}, "ground_state": {"method": "r²SCAN", "program": "our DFT code", "energy_above_hull_meV_per_atom": 0, "magnetic_order": "none", "kind_of_order_is_decided_in_this_method": false}, "notes_on_the_results": {"notes": ["A run for this analysis departs from the ground state's: the energy differs by over 25 meV per atom. So one of the two isn't converged, or they are in different states. For that reason its figures, which follow, don't count as the crystal's values.", "Bader charges, in e, as each element's mean: Ba +0.62, Sr +0.67 and Ca −0.65.", "The atoms' regions have mean volumes, in Å³, of: Ba 45.0, Sr 38.8 and Ca 62.1.", "The remaining notes are on the crystal's structure and ground state.", "The crystal's relaxation moved far from the starting structure.", "No moments are counted, by the atomic spheres and the net moment, but the run that gives the ground state's energy is spin-polarised, which the real crystal may not be. Its spin density's absolute value adds up to 0.60 μB per atom. Other results here may be for a state without spin. A rougher run with a net moment of 1 μB held in the primitive cell lay 42 meV per atom lower, so a state with moments probably lies lower."]}, "run_times": {"this_property": ["Our DFT code, r²SCAN single point with Bader charges, 2 runs (8 atoms, 216 k-points, spin-polarised): 2.0 to 4.2 min each on 16 vCPUs."]}}